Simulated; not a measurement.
{"step": "Al(N(CH3)2)2(acac)* → Al(N(CH3)2)2* + acac*", "abbreviations": {"acac": "acetylacetonate, C5H7O2"}, "face": "Al₃Sc(111)", "about": "Part of a network of reactions for the thermal atomic layer deposition of Al3Sc on itself. The slab was cut from the crystal at rev-vdW-DF2's lattice (a = 4.094 Å), and is 7.3 Å thick, with its lowest 50% of atoms held and Al and Sc outermost. In rev-vdW-DF2 it had the lowest surface energy of 9 endings of 5 low-index faces that aren't polar, each in its smallest cell, at chemical potentials midway between those of the film's equilibria with its two neighbouring solids. In rev-vdW-DF2's tests of this slab with Cl, CO and an adatom, a finer k-mesh than the energies' moved an energy of adsorption by up to 0.03 eV (2.3%), a wider cell (where the site was the same) by 0.04 eV (2.8%), and more held layers by 0.11 eV (7.6%), where the percentages are of those energies' mean size.", "method": "Plane-wave PAW DFT in our DFT code. rev-vdW-DF2 made the structures and vibrations, from starts that learned potentials proposed, and r²SCAN+rVV10, optB88-vdW and RPBE are single points on those structures. optB88-vdW is close kin to rev-vdW-DF2, so their agreement shows little, and RPBE has no dispersion, so it binds large fragments too weakly. A star marks what is adsorbed. Each fragment is alone in its cell on a clean face, where a film that grows is crowded and rough. Energies are electronic, with no zero-point energy unless they say so. The slab is Al84Sc28, with its lowest 56 atoms held, in a cell of 2.03 nm² by 27.5 Å, with a dipole correction. Its k-mesh is 2×2 shifted for structures and 2×2 shifted for energies, which are extrapolated from a Gaussian smearing of 0.2 eV. Each energy had a search for lower electronic states. rev-vdW-DF2's also tested for a magnet, and the other methods have spin only where it found one. Wavenumbers are with the slab held still, so by the reduced mass the stretch of a bond to one of its atoms is too low, by up to about half where that atom is much the lighter. Reactants and products are each at their lowest found, and apart, from runs that aren't among those timed here. Free molecules and solids were relaxed in rev-vdW-DF2 too, in cells and meshes of their own, and each method has one cutoff for them and the slab. Atoms count as bonded within 1.22 times the sum of their covalent radii plus 0.1 Å, and hollows of different stacking aren't told apart.", "search": "The learned potential PET-MAD began 32 scans, and refined the lowest, which it also tried at 24 other places. Another learned potential climbed from 32 copies of the lowest tops. DFT tried 2 of the lowest paths, and a lower one may exist. Moves between sites and conformers are taken to be faster than the step. One calculator jumped between all these structures, which is the likely cause of any warning on its trajectory's energy.", "known_errors": ["Against 15 barriers of small molecules on Ru, Rh, Ir and NiAl, derived from measurements (three are those of functionals that match molecular beams, one of them RPBE), the mean absolute error was 0.41 eV (46% of the mean size) in rev-vdW-DF2, 0.50 (55%) in r²SCAN+rVV10, 0.35 (39%) in optB88-vdW and 0.16 (18%) in RPBE. On average rev-vdW-DF2 put the 7 from the gas 0.56 eV (77%) too low, the 5 splittings on the surface 0.29 eV (31%) too low and the 3 recombinations 0.28 eV (22%) too high. In rev-vdW-DF2, 29 differences between them of over 0.2 eV (0.87 on average) were 58% off, and 86% had the right sign. So rev-vdW-DF2 missed our pass mark (0.2 eV and 25%, with differences under 50% off and 85% right in sign). RPBE met it. Trends between faces are barely tested. No measured case had a halogen, a precursor or a large ligand, or was on Mo or a silicide.", "In all 26 whole reactions that were checked against tabulated enthalpies (of metal halides, carbonyls and RuO₄), all four methods put the way from the gaseous precursor to the film too far uphill, by a mean 1.6 to 1.9 eV a molecule (47% to 57% of the mean size). Their spread doesn't show this error, and how it's shared among the steps is unknown.", "A random 162 steps were searched again on PET-MAD alone, about three times as hard and from another seed. In rev-vdW-DF2 its top was over 0.1 eV lower (about 14% of a typical barrier) in 24, and that much higher in 11. Only 10 of the lower ones were converged saddles that lead to the products, and those were at most 0.5 eV lower.", "As a test of the program alone, VASP made r²SCAN+rVV10 single points on the same structures for 1099 steps of smaller fragments without spin. Its barriers differed from our DFT code's by a mean 0.004 eV (0.6% of their mean size), and by at most 0.03."], "outcome": "The top is a saddle that was converged on DFT's forces, with a negative curvature along its mode. DFT relaxations from its two sides gave the structures before and after it. Those could stop at 0.05 eV/Å, so either may be a shelf and no true minimum. It's the highest point of a path of several stages, not all of which DFT followed.", "top_above_the_reactants_eV": {"rev-vdW-DF2": 0.81, "r²SCAN+rVV10": 0.96, "optB88-vdW": 0.83, "RPBE": 0.66, "range": "0.30 eV, 37% of their mean size (0.15 eV without RPBE)"}, "top_above_the_free_molecule_eV": {"rev-vdW-DF2": -1.22, "r²SCAN+rVV10": -1.21, "optB88-vdW": -1.32, "RPBE": 1.21, "range": "2.53 eV, 204% of their mean size (0.11 eV without RPBE)", "signs": "differ, but only by RPBE's"}, "reaction_energy_eV": {"rev-vdW-DF2": -0.01, "r²SCAN+rVV10": 0.1, "optB88-vdW": 0.03, "RPBE": -0.65, "range": "0.75 eV, 380% of their mean size (0.11 eV without RPBE)", "signs": "differ, but only by RPBE's"}, "rates": {"about": "By transition-state theory, at kT/h over the highest in free energy of the top and the two sides, with no tunnelling, diffusion or count of equivalent paths. Where two fragments meet, a constant is per site, and is to be multiplied by both coverages. The adsorbate's atoms vibrate harmonically on a rigid slab, with imaginary modes and those under 50 cm⁻¹ raised to that, which understates the entropy of what is loosely bound.", "°C": [200, 300, 400], "forward": {"rev-vdW-DF2_zero_point_change_to_the_top_eV": -0.02, "rev-vdW-DF2_prefactor_over_the_top_at_300_°C_per_s": "8.4e+12", "log10_rate_constant_per_s": {"rev-vdW-DF2": [4.5, 6.0, 7.1], "r²SCAN+rVV10": [2.8, 4.6, 5.9], "optB88-vdW": [4.2, 5.8, 6.9], "RPBE": [6.0, 7.3, 8.1], "range": [3.2, 2.7, 2.2], "range_without_RPBE": [1.7, 1.4, 1.2]}}, "backward": {"rev-vdW-DF2_zero_point_change_to_the_top_eV": -0.03, "rev-vdW-DF2_prefactor_over_the_top_at_300_°C_per_s": "2.4e+11", "log10_rate_constant_per_s": {"rev-vdW-DF2": [2.9, 4.4, 5.4], "r²SCAN+rVV10": [2.5, 4.0, 5.1], "optB88-vdW": [3.2, 4.6, 5.6], "RPBE": [-2.3, 0.1, 1.7], "range": [5.5, 4.5, 3.9], "range_without_RPBE": [0.7, 0.6, 0.5]}}, "from_the_gas": {"about": "Of an ideal gas that is trapped at every collision, and then either leaves or takes this step, on 15 sites a nm².", "collisions_per_site_and_s_at_10_Pa": [5500.0, 5000.0, 4600.0], "log10_chance_per_collision": {"rev-vdW-DF2": [0.0, 0.0, 0.0], "r²SCAN+rVV10": [0.0, 0.0, 0.0], "optB88-vdW": [0.0, 0.0, 0.0], "RPBE": [-20.6, -18.3, -16.6], "range": [20.6, 18.3, 16.6], "range_without_RPBE": [0.0, 0.0, 0.0]}}}, "in_rev-vdW-DF2": {"apart": {"Al(N(CH3)2)2(acac)*": "C to 1 Sc; H to 1 Sc; C to 1 Al and 1 Sc; O to 1 Al (×2); C to 1 Al; N to 1 Sc", "Al(N(CH3)2)2*": "Al to 2 Al and 1 Sc; N to 1 Sc", "acac*": "O to 1 Al and 1 Sc (×2)"}, "along_the_path": {"before": {"eV_against_the_top_on_the_structures_mesh": -0.75, "parting_Al1–O7_Å": 1.85, "bonded": "Al to 2 Al and 1 Sc; C to 1 Sc; H to 1 Sc; C to 1 Al and 1 Sc; O to 1 Al; O to 1 Al and 1 Sc; N to 1 Sc"}, "top": {"eV_against_the_top_on_the_structures_mesh": 0.0, "parting_Al1–O7_Å": 3.05, "bonded": "Al to 2 Al and 1 Sc; C to 1 Sc; H to 1 Sc; C to 1 Al and 1 Sc; O to 1 Al; O to 1 Al and 1 Sc; N to 1 Sc"}, "after": {"eV_against_the_top_on_the_structures_mesh": -0.63, "parting_Al1–O7_Å": 4.74, "bonded": "Al to 2 Al and 1 Sc; C to 1 Sc; H to 1 Sc; C to 1 Al and 1 Sc; O to 1 Al and 1 Sc (×2); N to 1 Sc"}}, "at_the_top": {"bonds_to_the_slab_Å": {"Al1–Al(s)": [2.62, 3.01], "Al1–Sc(s)": [2.86], "C2–Sc(s)": [2.53], "H5–Sc(s)": [2.13], "C6–Al(s)": [2.32], "C6–Sc(s)": [2.57], "O7–Al(s)": [1.82], "O15–Al(s)": [1.91], "O15–Sc(s)": [2.1], "N29–Sc(s)": [2.4]}, "own_bonds_Å": {"C2–C6": 1.52, "C6–O7": 1.44, "C6–C8": 1.5, "C8–C10": 1.34, "C10–C11": 1.49, "C10–O15": 1.37, "Al1–N20": 1.8, "C16–N20": 1.45, "N20–C21": 1.45, "Al1–N29": 1.9, "C25–N29": 1.48, "N29–C30": 1.48}, "bader_charge_e": -2.54, "bader_charges_e": {"Al1": 1.33, "C2": -0.08, "C6": -0.05, "O7": -1.3, "C8": -0.02, "C10": 0.47, "C11": 0.03, "O15": -1.4, "C16": 0.35, "N20": -1.41, "C21": 0.35, "C25": 0.29, "N29": -1.4, "C30": 0.29}, "work_function_eV": {"clean": 4.43, "with_it": 3.87}, "d_band_centre_of_the_bonded_atoms_when_clean_eV": 1.96, "largest_move_of_a_slab_atom_Å": 0.25, "wavenumbers_cm-1": "67i 35 58 68 85 86 101 111 115 128 146 157 172 174 176 187 201 208 220 240 252 272 278 278 284 331 341 355 368 380 428 452 486 526 535 585 605 637 756 797 902 907 943 971 980 1004 1019 1021 1041 1050 1073 1077 1091 1116 1124 1126 1157 1176 1209 1253 1280 1337 1359 1361 1385 1390 1409 1410 1413 1416 1418 1422 1425 1431 1442 1448 1455 1466 1512 1636 2633 2848 2854 2860 2870 2876 2885 2902 2920 2923 2930 2959 2975 2981 2991 3003 3035 3038 3048", "structure_Å": "Al1 0.00 0.00 2.15; C2 5.30 -0.03 2.45; H3 6.10 0.70 2.66; H4 5.04 -0.56 3.38; H5 5.72 -0.88 1.84; C6 4.04 0.64 1.90; O7 3.00 -0.35 1.75; C8 3.64 1.69 2.90; H9 3.98 1.58 3.93; C10 2.82 2.71 2.59; C11 2.29 3.76 3.49; H12 2.66 4.75 3.18; H13 2.59 3.57 4.53; H14 1.19 3.79 3.44; O15 2.44 2.83 1.28; C16 -1.16 2.17 3.71; H17 -0.64 2.94 4.31; H18 -1.34 2.59 2.71; H19 -2.14 2.00 4.18; N20 -0.39 0.95 3.63; C21 -0.02 0.45 4.95; H22 0.57 -0.47 4.88; H23 -0.92 0.23 5.56; H24 0.58 1.19 5.50; C25 1.19 -2.58 3.03; H26 1.15 -3.66 2.80; H27 2.15 -2.18 2.69; H28 1.14 -2.48 4.13; N29 0.06 -1.88 2.38; C30 -1.18 -2.37 3.03; H31 -1.33 -3.44 2.82; H32 -1.13 -2.24 4.13; H33 -2.06 -1.83 2.65; Sc(s) 0.06 -1.87 -0.01; Al(s) 0.55 0.98 -0.21; Al(s) -2.14 0.07 0.03; Sc(s) 5.62 0.11 -0.05; Al(s) 3.56 1.92 0.03; Al(s) 2.83 -0.98 0.05; Sc(s) 1.27 3.87 -0.12"}}, "notes": ["Whatever has over nine atoms other than H is in a wider cell than the rest. Each energy is taken against its own cell's clean slab.", "In RPBE the reactant lies above the free molecule at this structure, so that method's rates here mean little.", "No barrier was sought between the gas and its adsorbed state."], "run_times": ["a search for a fragment's poses with the learned potential PET-MAD (145 atoms): 1,314 s on 16 vCPUs (Intel Xeon).", "a search for a step's saddles with the learned potential PET-MAD (145 atoms): 2,868 s on 16 vCPUs (AMD EPYC).", "rev-vdW-DF2 search for a saddle and its ends in our DFT code, with the learned potential PET-MAD choosing the steps, 2 runs (145 atoms): 236 to 4,164 s each on 16 vCPUs (AMD EPYC, Intel Xeon).", "rev-vdW-DF2 relaxation of a slab in our DFT code (112 atoms): 53 s on 16 vCPUs (AMD EPYC).", "rev-vdW-DF2 single point on a slab in our DFT code, with a search for lower electronic states, 3 runs (112 to 145 atoms): 47 to 405 s each on 16 vCPUs (AMD EPYC).", "r²SCAN+rVV10 single point on a slab in our DFT code, with a search for lower electronic states, 2 runs (112 to 145 atoms): 153 to 204 s each on 16 vCPUs (AMD EPYC, Intel Xeon).", "optB88-vdW single point on a slab in our DFT code, with a search for lower electronic states, 2 runs (112 to 145 atoms): 37 to 172 s each on 16 vCPUs (AMD EPYC, Intel Xeon).", "RPBE single point on a slab in our DFT code, with a search for lower electronic states, 2 runs (112 to 145 atoms): 37 to 59 s each on 16 vCPUs (AMD EPYC, Intel Xeon).", "searches for saddles and their ends with a learned potential, and not DFT (145 atoms): 24 s on one shared H100.", "rev-vdW-DF2 force constants of an adsorbate by finite differences in our DFT code, 6 runs (145 atoms): 821 to 1,471 s each on 16 vCPUs (AMD EPYC, Intel Xeon)."]}